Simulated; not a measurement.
{"formula": "Bi2MoO6", "space_group": "P2_1/c", "property": "relaxed structure and ground state", "method": {"name": "PBE", "program": "dft", "in_general": "The crystal is relaxed with density functional theory in a plane-wave PAW code, using PBE, a GGA functional, with spin. DFT starts from a learned potential's guess (PET-MAD or PET-OMat) where that lies near the starting structure, and from the starting structure too where the guess goes far. A few collinear magnetic orders are tried wherever a moment survives, and the relaxation keeps the starting symmetry unless such an order lowers it. All this is at 0 K, for perfectly ordered crystals, without zero-point energy, spin–orbit coupling, a Hubbard U or long-range dispersion forces.", "caveats": ["Spin–orbit coupling, which is left out, may narrow this gap. In our tests on 266 insulators with bismuth, pooled over methods from PBE and r²SCAN to hybrids and G₀W₀, it took 0.45 eV off the gap in the median, and up to 1.7."]}, "structure": {"cell": {"a": 17.524, "b": 22.873, "c": 5.668, "beta": 90.55}, "sites": [["Bi", "4e", 0.0713, 0.1936, 0.0247], ["Bi", "4e", 0.0917, 0.6915, 0.0709], ["Bi", "4e", 0.0902, 0.5704, 0.4964], ["Bi", "4e", 0.2404, 0.5701, 0.9996], ["Bi", "4e", 0.2412, 0.1959, 0.4977], ["Bi", "4e", 0.244, 0.6883, 0.5667], ["Bi", "4e", 0.4067, 0.695, 0.9826], ["Bi", "4e", 0.4098, 0.0649, 0.4933], ["Mo", "4e", 0.0833, 0.0683, 0.4998], ["Mo", "4e", 0.266, 0.0608, 0.0041], ["Mo", "4e", 0.4153, 0.1835, 0.0094], ["Mo", "4e", 0.4176, 0.5566, 0.5079], ["O", "4e", 0.0132, 0.093, 0.7021], ["O", "4e", 0.013, 0.2499, 0.2765], ["O", "4e", 0.0353, 0.042, 0.2479], ["O", "4e", 0.0424, 0.6544, 0.4054], ["O", "4e", 0.1362, 0.0091, 0.6192], ["O", "4e", 0.1375, 0.1331, 0.4146], ["O", "4e", 0.1645, 0.616, 0.7512], ["O", "4e", 0.1691, 0.75, 0.2653], ["O", "4e", 0.1729, 0.6166, 0.2516], ["O", "4e", 0.1797, 0.2481, 0.7516], ["O", "4e", 0.2058, 0.0066, 0.1183], ["O", "4e", 0.2077, 0.1146, 0.8805], ["O", "4e", 0.301, 0.6497, 0.9015], ["O", "4e", 0.3118, 0.0985, 0.2576], ["O", "4e", 0.3186, 0.0282, 0.7592], ["O", "4e", 0.3395, 0.228, 0.1177], ["O", "4e", 0.3485, 0.7461, 0.2436], ["O", "4e", 0.3496, 0.6034, 0.3752], ["O", "4e", 0.3683, 0.5081, 0.7108], ["O", "4e", 0.3738, 0.1403, 0.775], ["O", "4e", 0.4566, 0.1435, 0.2522], ["O", "4e", 0.4708, 0.5232, 0.2722], ["O", "4e", 0.4757, 0.6004, 0.6927], ["O", "4e", 0.4882, 0.2271, 0.8901]], "relaxed_in": "PBE", "starting_structure": "a measured one from the Crystallography Open Database", "before_relaxation": {"space_group": "P2_1/c", "cell": {"a": 17.244, "b": 22.429, "c": 5.586, "beta": 90.49}, "sites": [["Bi", "4e", 0.0728, 0.1925, 0.0183], ["Bi", "4e", 0.0895, 0.6906, 0.0668], ["Bi", "4e", 0.0912, 0.5691, 0.4962], ["Bi", "4e", 0.2421, 0.5694, 0.9992], ["Bi", "4e", 0.2432, 0.1954, 0.4969], ["Bi", "4e", 0.2439, 0.6887, 0.563], ["Bi", "4e", 0.4067, 0.6938, 0.9903], ["Bi", "4e", 0.4111, 0.0641, 0.4994], ["Mo", "4e", 0.0837, 0.0686, 0.4985], ["Mo", "4e", 0.2672, 0.0616, 0.0025], ["Mo", "4e", 0.4161, 0.1829, 0.0125], ["Mo", "4e", 0.4179, 0.5567, 0.5033], ["O", "4e", 0.0128, 0.0942, 0.7], ["O", "4e", 0.0151, 0.2485, 0.276], ["O", "4e", 0.0359, 0.0424, 0.246], ["O", "4e", 0.0439, 0.6556, 0.411], ["O", "4e", 0.1361, 0.0092, 0.62], ["O", "4e", 0.1364, 0.134, 0.411], ["O", "4e", 0.1659, 0.6149, 0.749], ["O", "4e", 0.1684, 0.7495, 0.258], ["O", "4e", 0.172, 0.6158, 0.252], ["O", "4e", 0.1813, 0.2485, 0.748], ["O", "4e", 0.2039, 0.0088, 0.122], ["O", "4e", 0.2088, 0.1157, 0.871], ["O", "4e", 0.2982, 0.652, 0.904], ["O", "4e", 0.3129, 0.0991, 0.259], ["O", "4e", 0.3198, 0.0256, 0.76], ["O", "4e", 0.3415, 0.2281, 0.128], ["O", "4e", 0.3498, 0.7453, 0.253], ["O", "4e", 0.3515, 0.6045, 0.366], ["O", "4e", 0.3659, 0.5092, 0.709], ["O", "4e", 0.3733, 0.1375, 0.781], ["O", "4e", 0.4604, 0.1445, 0.253], ["O", "4e", 0.472, 0.5223, 0.269], ["O", "4e", 0.4753, 0.6016, 0.689], ["O", "4e", 0.4882, 0.2275, 0.883]]}}, "values": {"volume_Å3_per_atom": 15.78, "density_g_per_cm3": 7.13, "formation_energy_eV_per_atom": -1.625, "band_gap_eV": 2.68, "least_direct_gap_eV": 2.68, "magnetic_order": "none"}, "measured": ["The calculation began from the structure of COD 1525625 (Begue et al., Solid State Sciences, 2000)."], "notes_on_the_results": {"notes": ["Relaxed Bi₂MoO₆: space group P2_1/c, 144 atoms in the primitive cell, 15.78 Å³ per atom, 7.13 g/cm³", "Neighbours: Bi1 has 6 O (3 at 2.16 to 2.22 and 3 at 2.64 to 2.85 Å) [2 more O at 3.10 to 3.11 Å]. Bi2 has 7 O at 2.19 to 2.99 Å [1 more O at 3.29 Å]. Bi3 has 7 O (3 at 2.16 to 2.28 and 4 at 2.56 to 2.93 Å) [1 more O at 3.10 Å]. Bi4 and Bi7 have 7 O (3 at 2.15 to 2.20 and 4 at 2.66 to 3.05 Å) [distorted BiO₃ trigonal pyramid; 1 more O at 3.13 to 3.22 Å]. Bi5 has 7 O (4 at 2.16 to 2.54 and 3 at 2.87 to 2.92 Å) [1 more O at 3.07 Å]. Bi6 has 8 O at 2.24 to 2.92 Å. Bi8 has 8 O (5 at 2.30 to 2.44 and 3 at 2.76 to 2.79 Å). Mo1, Mo2, Mo3 and Mo4 have 4 O at 1.74 to 1.85 Å [MoO₄ tetrahedron, angles 103 to 124°]. O1, O3, O19, O20 and O21 have 1 Mo at 1.76 to 1.82 Å and 1 Bi at 2.41 to 2.67 Å (Mo–O–Bi 133 to 150°). O2 has 4 Bi (3 at 2.16 to 2.44 and 1 at 2.99 Å). O4 and O13 have 3 Bi at 2.16 to 2.31 Å. O5, O11, O18, O22, O23 and O24 have 1 Mo at 1.76 to 1.81 Å and 2 Bi at 2.66 to 2.98 Å. O6, O14, O15 and O16 have 1 Mo at 1.79 to 1.85 Å and 2 Bi (1 at 2.30 to 2.54 and 1 at 2.85 to 3.01 Å). O7 has 4 Bi (2 at 2.20, 1 at 2.41 and 1 at 2.82 Å). O8 has 4 Bi (2 at 2.19 to 2.24 and 2 at 2.57 to 2.58 Å, the nearest two 120° apart). O9 has 4 Bi at 2.15 to 2.72 Å. O10 has 4 Bi (2 at 2.16 to 2.17 and 2 at 2.64 to 2.76 Å, the nearest two 120° apart). O12 has 1 Mo at 1.74 Å and 1 Bi at 2.92 Å (Mo–O–Bi 129°). O17 has 4 Bi (2 at 2.15 to 2.16, 1 at 2.57 and 1 at 2.92 Å, the nearest two 123° apart). The shortest Bi–Bi distance is 3.65 Å, Bi–Mo 3.73 Å and Mo–Mo 3.78 Å.", "Formation energy: −1.625 eV per atom, from rhombohedral Bi (space group R-3m), bcc Mo (space group Im-3m) and O₂ molecules.", "Magnetism: no moments survive from a start with parallel spins.", "Band gap (PBE): 2.68 eV, direct, at a point near k = (0.2, 0, 0.48). The conduction bands are as low at the zone-boundary point k = (0, 0.5, 0.5), to within 0.01 eV. Spin–orbit coupling, which is left out, may narrow this gap. In our tests on 266 insulators with bismuth, pooled over methods from PBE and r²SCAN to hybrids and G₀W₀, it took 0.45 eV off the gap in the median, and up to 1.7. Here k is in the reciprocal axes of the conventional cell."]}, "run_times": {"this_calculation": ["The learned potential PET-MAD, first guess at the structure, which DFT may not use (144 atoms): 48 s on 4 vCPUs (AMD EPYC).", "PBE single point (144 atoms, 6 k-points, spin-polarised): 81 s on 16 vCPUs (Intel Xeon).", "PBE relaxation, 2 runs (144 atoms): 4.5 min (20 k-points, 2 steps) and 6.8 min (6 k-points, 15 steps) on 16 vCPUs (Intel Xeon).", "PBE single point with band energies, 6 runs (144 atoms, 6 k-points): from 2.0 min (bands at 38 k-points) to 7.2 min (bands at 45 k-points) on 16 vCPUs, summing to 19 min.", "Together these used 8.6 vCPU-hours."]}}